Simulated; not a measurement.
{"formula": "Ba2(CN2)F2", "space_group": "P-3m1", "property": "electronic permittivity and Born charges", "method": {"name": "HSE06 perturbation theory, with the ions held, on the structure from r²SCAN", "program": "dft", "known_error": "In our tests of HSE06 on 19 crystals without moments, the electronic permittivity was typically 2% from the measured one, and at worst 35% too low."}, "notes": ["The indices and the reflectance, at normal incidence, hold well below the gap and above the vibrations, and the polarisability is by Clausius and Mossotti's relation. A single permittivity is a mean over directions, and the single index and the reflectance follow from the mean electronic permittivity. The principal indices are listed lowest first, and the birefringence is their spread.", "Tensors have x along a and y in the plane of a and b, and a Born tensor is that of the atom at its site's listed position, with a row for each direction of the field.", "The structure's stability wasn't tested in HSE06.", "The remaining notes are on the crystal's structure and ground state.", "The gap in r²SCAN is typically 20 to 30% too narrow, by our tests."], "values": {"electronic_permittivity": 2.58, "refractive_index": 1.61, "principal_refractive_indices": [1.545, 1.545, 1.718], "birefringence": 0.173, "reflectance_below_the_gap": 0.054, "electronic_polarisability_Å3_per_formula_unit": 11.6, "electronic_permittivity_tensor": [[2.39, 0, 0], [0, 2.39, 0], [0, 0, 2.95]], "born_charges_e": [{"site": "Ba", "mean": 2.64, "tensor": [[2.61, 0, 0], [0, 2.61, 0], [0, 0, 2.72]]}, {"site": "C", "mean": 1.19, "tensor": [[-0.27, 0, 0], [0, -0.27, 0], [0, 0, 4.09]]}, {"site": "N", "mean": -1.79, "tensor": [[-1.17, 0, 0], [0, -1.17, 0], [0, 0, -3.02]]}, {"site": "F", "mean": -1.45, "tensor": [[-1.3, 0, 0], [0, -1.3, 0], [0, 0, -1.75]]}]}, "structure": {"cell": {"a": 4.349, "c": 8.614}, "sites": [["Ba", "2d", "1/3", "2/3", 0.2908], ["C", "1a", 0, 0, 0], ["N", "2c", 0, 0, 0.143], ["F", "2d", "1/3", "2/3", 0.5984]], "relaxed_in": "r²SCAN", "starting_structure": "a calculated one, made by putting other elements into a structure from the Materials Project or the Crystallography Open Database and relaxing it with the learned potential PET-OMat"}, "ground_state": {"method": "r²SCAN", "program": "dft", "energy_above_hull_meV_per_atom": 6, "magnetic_order": "none"}, "run_times": {"this_property": ["HSE06 single point (7 atoms, 36 k-points): 5 s on 16 vCPUs (AMD EPYC).", "HSE06 DFPT permittivity and Born charges with their ground state (7 atoms, 36 k-points, further k-points of its own for the field's response): 21 s on 16 vCPUs (AMD EPYC).", "Together these used 6.9 vCPU-minutes."]}}